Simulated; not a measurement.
{"formula": "Rb4SrU3S12", "space_group": "Im-3m", "property": "band gap", "method": {"name": "HSE06, without phonons or spin–orbit coupling, but for the values that name the coupling", "program": "dft", "known_error": "In our three tests on gaps that end in an empty f level, HSE06 without spin–orbit coupling lay 0 to 1.1 eV above the measured optical gap."}, "notes": ["Whether the gap is direct is left open, since the calculated cell is nearly 4 copies of a smaller one, whose bands it folds together.", "The change that spin–orbit coupling makes to the gap is from HSE06 made self-consistent with it.", "The remaining notes are on the crystal's structure and ground state.", "The ground state's two gaps alone don't show whether spin–orbit coupling has inverted the bands."], "structure": {"cell": {"a": 10.465}, "sites": [["Rb", "8c", 0.25, 0.25, 0.25], ["Sr", "2a", 0, 0, 0], ["U", "6b", 0, 0.5, 0.5], ["S", "12d", 0.25, 0, 0.5], ["S", "12e", 0.269, 0, 0]], "relaxed_in": "r²SCAN+rVV10", "starting_structure": "a calculated one from the Alexandria database"}, "values": {"band_gap_eV": 1.33, "gap_type": null, "least_direct_gap_eV": null, "band_gap_with_spin_orbit_eV": 0.88}, "ground_state": {"method": "r²SCAN+rVV10", "program": "dft", "energy_above_hull_meV_per_atom": 76, "band_gap_eV": 0.65, "band_gap_with_spin_orbit_eV": 0.33, "magnetic_order": "none"}, "run_times": {"this_property": ["HSE06 single point with band energies, 2 runs (20 atoms): 92 s (2×2×2 k-mesh, bands at 1 k-point) and 2.4 min (3×3×3 k-mesh, bands at 3 k-points) on 16 vCPUs (Intel Xeon).", "HSE06+SOC single point with band energies (20 atoms, 3×3×3 k-mesh, bands at 1 k-point): 9.7 min on 16 vCPUs (Intel Xeon).", "Together these used 3.6 vCPU-hours."]}}